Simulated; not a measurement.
{"formula": "AgI", "space_group": "P6_3mc", "property": "an insulator's quasiparticle gap, as photoemission measures it", "method": {"name": "G₀W₀, starting from the crystal as relaxed in r²SCAN+rVV10", "program": "dft", "settings": {"start": "PBE"}, "as_run": ["G₀W₀ from PBE, by the DFT code, on the structure that r²SCAN+rVV10 relaxed in the DFT code, with the screening's full dependence on frequency and without spin–orbit coupling or phonons."], "by_quantity": ["band gap, least direct gap: G₀W₀ from PBE"], "in_general": "One step of many-body perturbation theory corrects a starting functional's band edges for screened exchange and correlation. Excitons, phonons and spin–orbit coupling, which usually lower absorption edges, are left out. Started from r²SCAN it averaged 0.1 eV above 24 simple solids' measured gaps, and started from HSE06 0.3, scattering by 0.2. Those tests extrapolated the basis, where this calculation takes the DFT code's correction for it, and their errors needn't hold where compact d or f levels form a band edge. The DFT code calculates the quasiparticle levels. Our own scripts extrapolate them in k-points, apply the DFT code's correction for the incomplete basis, interpolate the corrections onto the crystal's denser bands, and for heavy atoms may estimate spin–orbit coupling from its effect in r²SCAN.", "caveats": ["One step of GW depends on its start. From PBE it usually leaves gaps too narrow, most with shallow filled d levels, or where it more than doubles PBE's gap."]}, "notes": ["G₀W₀ from PBE, by the DFT code, on the structure that r²SCAN+rVV10 relaxed in the DFT code, with the screening's full dependence on frequency and without spin–orbit coupling or phonons."], "caution": "Some of these results are doubtful; see the notes after them.", "values": {"band_gap_by_G₀W₀_from_PBE_in_eV": 2.87, "least_direct_gap_by_G₀W₀_from_PBE_in_eV": 2.87, "excess_of_the_least_direct_gap_over_the_band_gap_by_G₀W₀_from_PBE_in_eV": 0}, "structure": {"cell": {"a": 4.605, "c": 7.538}, "sites": [["Ag", "2b", "1/3", "2/3", 0], ["I", "2b", "1/3", "2/3", 0.3742]], "relaxed_in": "r²SCAN+rVV10", "starting_structure": "a measured one from the Crystallography Open Database"}, "notes_on_the_results": {"notes": ["Band gap by G₀W₀: 2.87 eV, direct, at Γ.", "In PBE, G₀W₀'s two edge states lie 1.37 eV apart. With bare exact exchange in place of PBE's exchange and correlation they would lie 8.6 eV apart, so screening takes back 5.7 eV. The quasiparticles' weights Z are 0.77 at the top and 0.80 at the bottom.", "Convergence: 100 k-points, with the screening and the empty bands cut off at 100 eV, give an unconverged 2.35 eV between the final edge states. Extrapolating the mesh, from 64 and 100 points, changes that by +0.04 eV. The DFT code's own correction for the incomplete basis, taken from two further runs on that finer mesh, one without it and one with it and with the program's own choice of bands and screening cutoff, changes those states' separation by +0.48 eV. The numerical error is about ±0.25 eV, mostly from the basis. That error's share from the basis isn't measured for this crystal, but is taken as 40% of the correction, and at least 0.25 eV.", "The compact d levels of Ag converge very slowly with the basis in GW, so where they form a band edge, the gap rests on the DFT code's correction for that basis, and may be off by a few tenths of an eV. Spin–orbit coupling narrows r²SCAN's gap by 0.22 eV."], "on_the_method": {"caveats": ["The compact d levels of Ag converge very slowly with the basis in GW, so where they form a band edge, the gap rests on the DFT code's correction for that basis, and may be off by a few tenths of an eV.", "The numerical error is about ±0.25 eV, mostly from the basis. That error's share from the basis isn't measured for this crystal, but is taken as 40% of the correction, and at least 0.25 eV."], "uncertainty_of_the_calculation": {"band gap": "0.25 eV"}}}, "run_times": {"this_calculation": ["G₀W₀@PBE quasiparticle energies with their ground state, 3 runs (4 atoms, 350 bands, 100 eV screening cutoff): from 63 s (18 k-points) to 6.8 min (100 k-points) on 4 vCPUs (Intel Xeon), summing to 12 min.", "G₀W₀@PBE quasiparticle energies without the basis correction, with their ground state (4 atoms, 100 k-points, 350 bands, 100 eV screening cutoff): 88 s on 4 vCPUs (Intel Xeon).", "G₀W₀@PBE quasiparticle energies with the basis correction, with their ground state (4 atoms, 100 k-points, 221 bands, 100 eV screening cutoff): 72 s on 4 vCPUs (Intel Xeon).", "r²SCAN+rVV10 single point with band energies (4 atoms, 75 k-points, bands at 20 k-points): 6 s on 4 vCPUs (AMD EPYC).", "r²SCAN single point, 2 runs (4 atoms): 2 s (75 k-points) and 4 s (320 k-points) on 4 vCPUs (AMD EPYC).", "r²SCAN single point with band energies, 2 runs (4 atoms, 75 k-points): 2 s (bands at 3 k-points) and 6 s (bands at 60 k-points) on 4 vCPUs (AMD EPYC).", "r²SCAN+SOC single point with band energies (4 atoms, 75 k-points, with a search for the band edges over many further k-points): 12 s on 16 vCPUs (AMD EPYC).", "Together these used 62 vCPU-minutes."]}}